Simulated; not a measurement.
{"formula": "Y2Mn2B2C", "space_group": "C2/m", "property": "surface energy and work function", "of": {"face": "(0 0 1)", "termination": "Y, with B at 0.32 Å beneath it as cut"}, "method": {"name": "r²SCAN on a slab", "program": "dft", "known_error": "In our r²SCAN tests on four faces of Fe and Ni, work functions were 0.25 to 1.0 eV too low, and Fe's mean surface energy matched measurement; other magnets' are untested."}, "notes": ["The slab was started in the crystal's magnetic order, and no other was tried at the face.", "The surface stress is rough: in our test on one face of a metal, it went from 0.8 to 1.9 N/m with the mesh and the thickness.", "The moments are sizes, for each element's outermost atoms, however deep those lie. Each is within a sphere whose radius is about 0.4 of its atom's shortest bond, so a change in that bond at the face changes the value by that alone.", "The slab is bare and stoichiometric. A learned potential (PET-OMat) chose its cut and starting positions, from which r²SCAN relaxed it. A reconstruction may have been missed, and no other thickness was tried.", "The remaining notes are on the crystal's structure and ground state.", "r²SCAN can give a metal moments that are too large, or that the real one lacks, and can choose the wrong order."], "values": {"surface_energy_J_per_m2": 1.45, "work_function_eV": 2.85, "tensile_surface_stress_averaged_over_directions_N_per_m": 0.8, "outer_atoms_move_out_from_slab_middle_A": {"Y": -0.05}, "moment_within_spheres_of_topmost_atoms_μB": {"Mn": 1.71}, "their_moment_within_spheres_in_the_crystal_μB": {"Mn": 1.62}}, "structure": {"cell": {"a": 10.304, "b": 3.555, "c": 6.445, "beta": 124.87}, "sites": [["Y", "4i", 0.4372, 0, 0.684], ["Mn", "4i", 0.2056, 0, 0.0897], ["B", "4i", 0.1857, 0, 0.7437], ["C", "2a", 0, 0, 0]], "relaxed_in": "r²SCAN", "starting_structure": "a calculated one from the Alexandria database", "slab": {"atoms": 14, "thickness_A": 10.6, "surface_cell": {"a": 3.55, "b": 5.45, "gamma": 109.0}}}, "ground_state": {"method": "r²SCAN", "program": "dft", "energy_above_hull_meV_per_atom": 67, "magnetic_order": "ferromagnetic"}, "notes_on_the_results": {"notes": ["The cut breaks 21.8 Y–B (2.89 Å), 16.4 Y–Y (3.29 to 3.63 Å) and 10.9 Y–Mn (3.15 Å) bonds per nm², for the two new faces together."]}, "run_times": {"this_property": ["The learned potential PET-OMat, first guess at the structure, which DFT may not use (7 atoms): 7 s on 4 vCPUs (AMD EPYC).", "The learned potential PET-OMat, screening and relaxations of candidate slabs, 3 runs (at most 96 atoms): from 43 s (1 face) to 3.9 min (15 faces) on 16 vCPUs (AMD EPYC), summing to 5.4 min.", "r²SCAN relaxation in a fixed cell, 6 runs (spin-polarised, cell with vacuum): from 57 s (14 atoms, 121 k-points, 5 steps) to 7.0 min (42 atoms, 36 k-points, 6 steps) on 16 vCPUs, summing to 21 min.", "r²SCAN single point, 12 runs (spin-polarised): from 31 s (7 atoms, 2,304 k-points) to 11 min (42 atoms, 80 k-points, cell with vacuum) on 16 vCPUs, summing to 39 min.", "Together these used 17 vCPU-hours.", "These runs were for 6 cuts of its faces together."]}}